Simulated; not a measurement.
{"formula": "SrThP2S8", "space_group": "P4_2/mbc", "property": "electric field gradients and quadrupole couplings", "method": {"name": "r²SCAN+rVV10", "program": "dft", "known_error": "In our tests on 74 crystals, 83 quadrupole couplings of various elements lay typically 10% from the measured ones, and within 25% four times in five, though small ones can be far off."}, "notes": ["The gradients are for atoms at rest. Vzz is the tensor's principal value of largest size. A coupling is the size of eQVzz/h, for the isotope's tabulated quadrupole moment Q (Stone, IAEA, INDC(NDS)-0833, 2021). A site's number counts its element's sites in the structure's order.", "Spin–orbit coupling is left out, which can move the gradients at and beside Th. In our tests it moved some heavy elements' by next to nothing, and Bi's in Bi₂Se₃ by over half.", "We haven't compared a gradient at Th with measurement, so the known error doesn't cover it.", "The remaining notes are on the crystal's structure and ground state.", "The gap in r²SCAN+rVV10 is typically 20 to 30% too narrow, by our tests."], "structure": {"cell": {"a": 11.064, "c": 9.702}, "sites": [["Sr", "4d", 0, 0.5, 0.25], ["Th", "4b", 0, 0, 0.25], ["P", "8h", 0.0353, 0.2414, 0], ["S", "8h", 0.136, 0.0833, 0], ["S", "8h", 0.1369, 0.3911, 0], ["S", "16i", 0.0712, 0.7638, 0.1725]], "relaxed_in": "r²SCAN+rVV10", "starting_structure": "a calculated one from the Materials Project"}, "values": {"sites": {"Sr": {"Vzz_1e21_V_per_m2": -1.4, "asymmetry": 0.78, "isotope": "87Sr", "quadrupole_coupling_size_MHz": 10.3, "highest_NQR_line_MHz": 1.63}, "Th": {"Vzz_1e21_V_per_m2": 10.3, "asymmetry": 0.0, "isotope": "229Th", "quadrupole_coupling_size_MHz": 778, "highest_NQR_line_MHz": 233}, "P": {"Vzz_1e21_V_per_m2": -1.83, "asymmetry": 0.39}, "S1": {"Vzz_1e21_V_per_m2": 15.8, "asymmetry": 0.25, "Vzz_axis": "at right angles to c (towards a neighbouring P)", "isotope": "33S", "quadrupole_coupling_size_MHz": 26.5, "highest_NQR_line_MHz": 13.4}, "S2": {"Vzz_1e21_V_per_m2": 19.1, "asymmetry": 0.02, "Vzz_axis": "at right angles to c (towards a neighbouring P)", "isotope": "33S", "quadrupole_coupling_size_MHz": 32.0, "highest_NQR_line_MHz": 16.0}, "S3": {"Vzz_1e21_V_per_m2": 16.7, "asymmetry": 0.18, "Vzz_axis": "towards a neighbouring P", "isotope": "33S", "quadrupole_coupling_size_MHz": 28.1, "highest_NQR_line_MHz": 14.1}}}, "ground_state": {"method": "r²SCAN+rVV10", "program": "dft", "energy_above_hull_meV_per_atom": 0, "magnetic_order": "none"}, "notes_on_the_results": {"notes": ["By Löwdin's projections, S1's p orbital along the axis of Vzz holds 1.22 electrons, and the two across it 1.65 each on average; S2's p orbital along the axis of Vzz holds 1.16 electrons, and the two across it 1.72 each on average; S3's p orbital along the axis of Vzz holds 1.20 electrons, and the two across it 1.67 each on average. These counts move charge from anions to cations, so they compare only between sites with like neighbours, and to about 0.03 electron. In our tests such counts followed large changes of a gradient, but not always those of about 10%."]}, "run_times": {"this_property": ["r²SCAN+rVV10 single point with electric field gradients (48 atoms, 36 k-points): 22 s on 16 vCPUs (AMD EPYC).", "r²SCAN+rVV10 single point (48 atoms, 36 k-points): 37 s on 16 vCPUs (AMD EPYC).", "Together these used 16 vCPU-minutes."]}}